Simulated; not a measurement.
{"formula": "Bi2ZnCrO6", "space_group": "Cm", "property": "altermagnetism and spin splitting", "method": {"name": "r²SCAN+U (U = 1 eV on Cr)", "program": "dft", "known_error": "Its classing of a given order agreed with a second analysis for all 137 antiferromagnets in our tests, so it is as sure as the calculated order and structure."}, "notes": ["The values leave out spin–orbit coupling.", "The remaining notes are on the crystal's structure and ground state.", "In our tests on oxides, the gap in r²SCAN with a U missed measured ones by 0.5 eV on average, and was about as often too wide as too narrow.", "r²SCAN+U can choose the wrong magnetic order, or give one to a crystal that really has none."], "structure": {"cell": {"a": 7.491, "b": 7.745, "c": 5.676, "beta": 128.7}, "sites": [["Bi", "4b", 0, 0.2286, 0], ["Zn", "2a", 0.4852, 0, 0.4655], ["Cr", "2a", 0.9248, 0, 0.3808], ["O", "2a", 0.0972, 0, 0.7745], ["O", "2a", 0.1541, 0, 0.321], ["O", "2a", 0.638, 0, 0.2645], ["O", "2a", 0.7406, 0, 0.8858], ["O", "4b", 0.3993, 0.2484, 0.307]], "relaxed_in": "r²SCAN+U (U = 1 eV on Cr)", "starting_structure": "a calculated one from the Alexandria database"}, "values": {"is_altermagnet": false, "largest_spin_moment_within_a_sphere_μB": 1.6}, "ground_state": {"method": "r²SCAN+U", "program": "dft", "energy_above_hull_meV_per_atom": 88, "magnetic_order": "antiferromagnetic"}, "notes_on_the_results": {"notes": ["In the calculated order, spins are opposed in all of the Cr–Cr pairs at 5.39 Å and in all at 5.68 Å. The real crystal's pattern can be another.", "It isn't an altermagnet, since a translation takes one spin's atoms to the other's, which makes the two spins' bands the same at every k-point. None of the orders that were searched is one."]}}